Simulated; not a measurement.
{"property": "how strain changes a hop's barrier", "host": "4H-SiC", "formula": "SiC", "defect": "an interstitial Ca", "symbol": "Ca_i", "method": "Plane-wave PAW DFT, in a supercell of 160 sites with one k-point away from Γ, Gaussian smearing of 0.01 eV and no symmetry, at 0 K and without vibrations, dispersion or spin–orbit coupling. The starts are the lowest form and the highest saddle of the lowest path for long-range travel that a search with elastic bands had found in r²SCAN, without strain and with an older build. r²SCAN relaxed the atoms to 0.005 eV/Å without strain, and to 0.01 at each strain of the series. The saddle, to twice those forces, came from a minimum-mode search that tested its curvature and order once but not its ends, and was mostly followed by relaxations across that mode and our own Newton steps along it. HSE06 and PBEsol each moved the atoms again, without strain. Each method has its own lattice and elastic constants, and its cutoff's middle is 450 eV in r²SCAN, 390 eV in HSE06 and 390 eV in PBEsol. Each relaxed cell was searched for lower electronic states. A strained one starts from the unstrained structure and magnetic order, so another form may come lower under strain. Dipoles come from the stress less the perfect supercell's, averaged over the defect's own symmetry. Charged formation energies have Kumagai and Oba's correction, with r²SCAN's static permittivity and its slope in the strain. Their dipoles take the band edge's own slope, in place of the program's estimated offset. A barrier is a plain difference of energies.", "known_error": "This kind missed its check against measurements. The main methods missed five measured migration volumes, all small, by 93% of their mean size on average. Only one was in a host with a gap, germanium, where r²SCAN has the right sign but over twice the size. No saddle's anisotropy was checked. A migration volume can depend on the supercell's size, mostly in oxides and Ge. In r²SCAN a larger supercell changed 13 of 77 migration volumes by over 10% and 0.5 Å³, with a median of 19% among those. Ten of them were among the 32 in oxides, and two among the five in Ge.", "definitions": "Strain and stress are positive in tension. The conventional cell's a lies along x and its b in the plane of x and y, and tensors are listed as xx, yy, zz, yz, xz and xy. The elastic dipole is minus the formation energy's slope in the strain, with the atoms' chemical potentials fixed. The relaxation volume is that energy's slope in the pressure, where 1 Å³ is 6.24 meV/GPa. It's the crystal's change of volume at a fixed number of sites. An atom's listed neighbours are only its nearest, and may leave out bonds that are over about a tenth longer. A charged defect's values depend on where its electrons go, and have the Fermi level tied to the valence band's top unless they name the conduction band. Where a strain splits either edge, dipoles and slopes take its mean. The barrier is the saddle's energy over the lowest form's, which needn't lie beside it, and leaves out the defect's formation. The migration dipole is the saddle's less the mean over the lowest form's orientations, and a positive migration volume means that pressure raises the barrier. Under biaxial strain the crystal is a film on the named plane with a free face, and under uniaxial stress a bar along the named direction with free sides, both by linear elasticity. Slopes are for the printed orientation under each equivalent plane or direction. The series takes at each sign the one that lowers the energy most, as if the defect could turn, and does so for the form and the saddle separately, so it gives the easiest copy of this hop, which needn't be enough for long-range travel. The barrier's slopes hold only while a strain splits the lowest form's orientations by less than kT.", "notes": ["Another path's top lay within 0.15 eV of this saddle, and could come lower under strain.", "This charge needn't be the stable one at a given Fermi level.", "Without strain, one such path runs only within one plane, or any equivalent one, and the search found none as low that spreads further."], "host_crystal": {"space_group": "P6_3mc", "a_b_c_Å": {"r²SCAN": [3.078, 3.078, 10.077], "HSE06": [3.073, 3.073, 10.056], "PBEsol": [3.078, 3.078, 10.075]}, "volume_per_atom_Å3": {"r²SCAN": 10.33, "HSE06": 10.28, "PBEsol": 10.33}, "bulk_modulus_GPa": {"r²SCAN": 227, "HSE06": 233, "PBEsol": 222}, "elastic_constants_in_r²SCAN_GPa": {"C11": 524, "C12": 108, "C13": 51, "C33": 573, "C44": 172, "C66": 208}, "band_gap_eV": {"r²SCAN": 2.61, "HSE06": 3.15, "PBEsol": 2.12}, "gap_under_pressure_meV_per_GPa": {"r²SCAN": 2.2, "HSE06": 2.4, "PBEsol": 1.1}}, "lowest_form": {"charge": 2, "net_spin_μB": 0, "structure_in_r²SCAN": {"point_group_within_0.1_Å": "3m", "in_words": "One Ca lies between the sites, with 3 C at 2.12 to 2.13 Å, 3 Si at 2.28 to 2.29 Å, 3 C at 2.40 to 2.41 Å and 3 Si at 2.53 Å.", "nearest_atoms_Å": ["Ca 0.00 0.00 0.00", "C -1.63 0.94 0.99", "C 0.00 -1.88 0.99", "C 1.63 0.94 0.98", "Si -1.74 1.00 -1.09", "Si 0.00 -2.01 -1.09", "Si 1.74 1.00 -1.09", "C 0.00 1.79 -1.60", "C -1.56 -0.90 -1.60", "C 1.56 -0.90 -1.60", "Si 0.00 1.90 1.67", "Si -1.65 -0.95 1.67", "Si 1.65 -0.95 1.67"]}, "Bader_charges_and_volumes_in_r²SCAN": "Ca +1.04 e and 8.3 Å³; the perfect host's C -2.89 e and 16.4 Å³; the perfect host's Si +2.89 e and 4.2 Å³", "elastic_dipole_eV": {"r²SCAN": [32.9, 32.9, 19.1, 0.0, 0.0, 0.0], "HSE06": [32.4, 32.4, 18.4, 0.0, 0.0, 0.0], "PBEsol": [31.3, 31.3, 17.3, 0.0, 0.0, 0.0]}, "relaxation_volume_Å3": {"r²SCAN": 19.9, "HSE06": 19.1, "PBEsol": 19.2}, "relaxation_volume_with_the_Fermi_level_at_the_conduction_band_Å3": {"r²SCAN": 20.7, "HSE06": 19.8, "PBEsol": 19.5}}, "saddle": {"charge": 2, "net_spin_μB": 0, "structure_in_r²SCAN": {"point_group_within_0.1_Å": "m", "in_words": "One Ca lies between the sites, with 4 C at 2.02 to 2.12 Å and 6 Si at 2.42 to 2.54 Å. The host's other largest moves are Si by 0.70 Å and C by 0.36 Å.", "nearest_atoms_Å": ["Ca 0.00 0.00 0.00", "C -0.01 1.71 1.09", "C -0.01 -0.29 -2.03", "C 1.60 -1.13 0.79", "C -1.61 -1.12 0.78", "Si -1.65 0.80 1.58", "Si 1.64 0.81 1.59", "Si 1.68 -1.21 -1.27", "Si -1.69 -1.21 -1.28", "Si -0.01 1.66 -1.83", "Si -0.01 -2.08 1.46"]}, "Bader_charges_and_volumes_in_r²SCAN": "Ca +1.01 e and 8.9 Å³", "elastic_dipole_eV": {"r²SCAN": [33.0, 32.7, 39.7, 5.7, 0.0, 0.0], "HSE06": [32.8, 32.3, 39.1, 5.7, 0.0, 0.0], "PBEsol": [31.8, 31.2, 36.6, 5.4, 0.0, 0.0]}, "relaxation_volume_Å3": {"r²SCAN": 24.8, "HSE06": 23.9, "PBEsol": 24.0}, "relaxation_volume_with_the_Fermi_level_at_the_conduction_band_Å3": {"r²SCAN": 25.6, "HSE06": 24.7, "PBEsol": 24.3}}, "hop": {"largest_moves_between_its_ends": "Ca by (0.0, 1.7, -0.4) Å, Si by (0.0, -0.2, -1.2) Å and C by (0.0, -0.1, 0.9) Å", "barrier_eV": {"r²SCAN": 2.77, "HSE06": 2.84, "PBEsol": 2.63}, "migration_dipole_eV": {"r²SCAN": [0.1, -0.1, 20.6, 5.7, 0.0, 0.0], "HSE06": [0.4, 0.0, 20.7, 5.7, 0.0, 0.0], "PBEsol": [0.6, -0.1, 19.4, 5.4, 0.0, 0.0]}, "migration_volume_Å3": {"r²SCAN": 4.9, "HSE06": 4.9, "PBEsol": 4.8}, "slopes_of_the_barrier": {"meV_per_%_of_biaxial_strain": {"(0 0 1)": {"r²SCAN": 37, "HSE06": 37, "PBEsol": 37}}, "meV_per_%_of_strain_under_uniaxial_stress": {"[1 0 0]": {"r²SCAN": 13, "HSE06": 12, "PBEsol": 10}, "[1 1 0], [0 1 0]": {"r²SCAN": 15, "HSE06": 16, "PBEsol": 16}}}, "classical_rates_with_an_assumed_prefactor_of_1e13_per_s": {"at_400_°C": {"log10_of_hops_per_s": {"r²SCAN": -7.7, "HSE06": -8.3, "PBEsol": -6.7}, "factor_at_1_GPa_of_pressure": {"r²SCAN": 0.59, "HSE06": 0.59, "PBEsol": 0.6}, "range_of_the_methods_in_decades": 1.6}, "at_1000_°C": {"log10_of_hops_per_s": {"r²SCAN": 2.0, "HSE06": 1.7, "PBEsol": 2.6}, "factor_at_1_GPa_of_pressure": {"r²SCAN": 0.76, "HSE06": 0.76, "PBEsol": 0.76}, "range_of_the_methods_in_decades": 0.8}}}, "agreement_of_the_methods": "Each of the defect's volumes and slopes has 3 methods. Of the 8 that aren't close to zero, they agree on every sign, and their range is a median 5% of the largest size. With r²SCAN in a supercell of 320 sites with its own shape and k-point, the migration volume is 4.9 Å³ against 4.9, which differs by 0% of the host's volume per atom. Its dipole's components change by up to 0.2 eV and its principal values by 0.1, of at most 22.1. The barrier there is 2.75 eV against 2.77, a change of 0.8%.", "series_in_r²SCAN": {"hydrostatic_pressure": {"volume_change_%": [-1.5, 0.0, 1.5], "pressure_GPa": [3.51, 0.0, -3.3], "lowest_form": {"mean_distance_from_Ca_to_its_3_nearest_C_Å": [2.116, 2.125, 2.135]}, "saddle": {"mean_distance_from_Ca_to_its_4_nearest_C_Å": [2.066, 2.076, 2.087]}, "barrier_eV": [2.876, 2.771, 2.667]}, "biaxial_strain_on_(0 0 1)": {"strain_%": [-2.0, -1.0, 0.0, 1.0, 2.0], "stress_GPa": [-13.58, -6.51, 0.0, 5.98, 11.45], "volume_change_per_unit_strain": 1.82, "lowest_form": {"mean_distance_from_Ca_to_its_3_nearest_C_Å": [2.095, 2.11, 2.125, 2.141, 2.157]}, "saddle": {"mean_distance_from_Ca_to_its_4_nearest_C_Å": [2.053, 2.064, 2.076, 2.088, 2.1]}, "barrier_eV": [2.698, 2.734, 2.771, 2.807, 2.843]}, "uniaxial_stress_along_[1 0 0]_unless_another_is_named": {"strain_%": [-1.0, 0.0, 1.0], "stress_GPa": [-5.12, 0.0, 4.86], "volume_change_per_unit_strain": 0.73, "lowest_form": {"mean_distance_from_Ca_to_its_3_nearest_C_Å": [2.119, 2.125, 2.132]}, "saddle": {"direction": ["[1 1 0]", null, "[1 0 0]"], "mean_distance_from_Ca_to_its_4_nearest_C_Å": [2.071, 2.076, 2.08]}, "barrier_eV": [2.752, 2.771, 2.782]}}, "run_times": ["r²SCAN relaxation and search for lower states of the perfect supercell, in the DFT code (160 atoms): 68 s on 8 vCPUs (AMD EPYC).", "r²SCAN relaxation and search for lower states, in the DFT code (161 atoms): 197 s on 8 vCPUs (Intel Xeon).", "r²SCAN relaxations and searches for lower states under strain of the perfect supercell, in the DFT code, 4 runs (160 atoms): 89 to 167 s each on 8 vCPUs (AMD EPYC).", "r²SCAN relaxations and searches for lower states under strain, in the DFT code (161 atoms): 558 s on 8 vCPUs (Intel Xeon).", "r²SCAN saddle search and search for lower states, in the DFT code (161 atoms): 398 s on 8 vCPUs (Intel Xeon).", "r²SCAN saddle searches and searches for lower states under strain, in the DFT code (161 atoms): 1,538 s on 8 vCPUs (Intel Xeon).", "HSE06 relaxation and search for lower states of the perfect supercell, in the DFT code (160 atoms): 23 s on one H100.", "HSE06 relaxation and search for lower states, in the DFT code (161 atoms): 18 s on one H200.", "HSE06 saddle search and search for lower states, in the DFT code (161 atoms): 22 s on one H200.", "PBEsol relaxation and search for lower states of the perfect supercell, in the DFT code (160 atoms): 33 s on 8 vCPUs (AMD EPYC).", "PBEsol relaxation and search for lower states, in the DFT code (161 atoms): 34 s on 8 vCPUs (AMD EPYC).", "PBEsol saddle search and search for lower states, in the DFT code (161 atoms): 44 s on 8 vCPUs (AMD EPYC).", "r²SCAN relaxation and search for lower states of the perfect supercell, in the DFT code (320 atoms): 109 s on 16 vCPUs (AMD EPYC).", "r²SCAN relaxation and search for lower states, in the DFT code (321 atoms): 99 s on 16 vCPUs (AMD EPYC).", "r²SCAN saddle search and search for lower states, in the DFT code (321 atoms): 133 s on 16 vCPUs (AMD EPYC)."]}